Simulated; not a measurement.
{"formula": "Na3Cu2SbO6", "space_group": "C2/m", "property": "relaxed structure and formation energy", "method": {"name": "r²SCAN", "program": "dft", "known_error": "On oxides and halides in our tests, it missed measured formation enthalpies by 0.07 eV per atom and volumes by 1% on average. Its competing phases and elements may have used any of our builds. Put on one zero, their energies agreed within 0.13 meV per atom in nine of ten, but about one magnetic run in fifty ended in another state."}, "notes": ["A learned potential took the relaxation's first steps, and DFT finished it. No distortion of lower symmetry was looked for, except any that an order of spins or orbitals brings, so the crystal may be unstable against one.", "The values with spin–orbit coupling rest on a further run, with no atom moved and the spins started along c. All the others leave it out.", "The hull is built from a list of measured and predicted phases of these elements, in the same method. Most of those were relaxed by a learned potential and then loosely by DFT, which in a few left the potential's cell as it was.", "In our tests the cohesive energies of 22 transition metals missed by 0.4 eV per atom on average, and a compound carries its elements' errors in proportion.", "A label such as Na1 counts that element's sites, in the structure's order.", "The formation energy is relative to bcc Na, fcc Cu, rhombohedral Sb and O₂ molecules.", "Our list of phases has no other structure of this formula, so none was compared.", "Its gap is called direct or indirect in the zone of the magnetic cell, which is twice as large as the crystal's primitive cell and folds its bands.", "r²SCAN can choose the wrong magnetic order, or give one to a crystal that really has none."], "caution": "Some of these results are doubtful; see the notes after them.", "structure": {"cell": {"a": 5.741, "b": 8.833, "c": 5.837, "beta": 114.11}, "sites": [["Na", "2a", 0, 0, 0], ["Na", "4g", 0, 0.3272, 0], ["Cu", "4h", 0, 0.1664, 0.5], ["Sb", "2d", 0, 0.5, 0.5], ["O", "4i", 0.2456, 0, 0.6726], ["O", "8j", 0.1997, 0.3357, 0.7239]], "relaxed_in": "r²SCAN", "before_relaxation": {"source": "a calculated one from the Materials Project", "space_group": "C2/m", "cell": {"a": 5.879, "b": 8.944, "c": 5.955, "beta": 114.88}, "sites": [["Na", "2a", 0, 0, 0], ["Na", "4g", 0, 0.3274, 0], ["Cu", "4h", 0, 0.1666, 0.5], ["Sb", "2d", 0, 0.5, 0.5], ["O", "4i", 0.2459, 0, 0.6682], ["O", "8j", 0.1966, 0.3358, 0.7265]]}}, "values": {"formation_energy_eV_per_atom": -1.463, "energy_above_hull_meV_per_atom": 13, "cohesive_energy_eV_per_atom": 4.01, "band_gap_eV": 1.51, "gap_is_direct": false, "least_direct_gap_eV": 1.58, "density_g_per_cm3": 5.09, "volume_Å3_per_atom": 11.26, "magnetic_order": "antiferromagnetic", "kind_of_order_is_decided_in_this_method": true, "net_moment_μB_per_formula_unit": 0.0, "formation_energy_with_spin_orbit_eV_per_atom": -1.46, "band_gap_with_spin_orbit_eV": 1.51, "dimensions_of_bonding": 3, "is_polar": false, "nearest_neighbours_Å": {"Sb–O": 1.98, "Cu–O": 2.0, "Na–O": 2.32}, "neighbours": {"Na1": "6 O (4 at 2.32 and 2 at 2.80 Å) [NaO₆ octahedron, uneven bonds, angles 77 to 103°]", "Na2": "6 O (2 at 2.32, 2 at 2.33 and 2 at 2.42 Å) [NaO₆ octahedron, angles 75 to 103°]", "Cu": "6 O (2 at 2.00, 2 at 2.01 and 2 at 2.55 Å) [CuO₆ octahedron, uneven bonds, angles 77 to 103°]", "Sb": "6 O (4 at 1.98 and 2 at 2.09 Å) [SbO₆ octahedron, angles 85 to 95°]", "O1": "2 Cu at 2.00 Å, 1 Sb at 2.09 Å and 3 Na (2 at 2.42 and 1 at 2.80 Å)", "O2": "1 Sb at 1.98 Å, 2 Cu at 2.01 and 2.55 Å and 3 Na (2 at 2.32 and 1 at 2.33 Å)"}, "shortest_distances_of_other_pairs_Å": {"Na–Na": 2.89, "Cu–Cu": 2.94, "Cu–Sb": 2.95, "Na–Sb": 3.15, "Na–Cu": 3.15}, "lowest_mixture_of_other_formulas": [{"formula": "Na3SbO4", "space_group": "P2/c", "share_of_atoms": 0.667, "formation_energy_eV_per_atom": -1.829, "structure_is_from": "the Materials Project"}, {"formula": "CuO", "space_group": "C2/c", "share_of_atoms": 0.333, "formation_energy_eV_per_atom": -0.771, "structure_is_from": "the Materials Project"}], "energy_above_that_mixture_meV_per_atom": 13}, "notes_on_the_results": {"notes": ["Through its 6 O, each Na shares edges with 6 Na, 4 Cu and 2 Sb, and corners with 4 Cu and 2 Sb. Through its 6 O, Cu shares edges with 6 Na, 3 Cu and 3 Sb, and corners with 6 Na. Through its 6 O, Sb shares edges with 6 Na and 6 Cu, and corners with 6 Na.", "The relaxed crystal is itself among the listed phases, one from the Materials Project, and the Materials Project or the COD lists a sample in its space group.", "Without a U, the gap in r²SCAN of a compound with moments on an open d shell can be several times too narrow."]}, "run_times": {"relaxation_and_ground_state": ["r²SCAN single point, 8 runs (12 atoms): from 7 s (84 k-points, light settings) to 17 s (84 k-points, spin-polarised, light settings) on 4 vCPUs (AMD EPYC), summing to 94 s.", "r²SCAN single point, 14 runs (spin-polarised): from 5 s (24 atoms, 45 k-points, light settings) to 29 s (24 atoms, 180 k-points) on 16 vCPUs (AMD EPYC), summing to 2.5 min.", "r²SCAN relaxation (12 atoms, 84 k-points, spin-polarised, 5 steps): 10 s on 16 vCPUs (AMD EPYC).", "r²SCAN single point with band energies, 3 runs (24 atoms, spin-polarised): from 11 s (24 k-points, bands at 15 k-points) to 47 s (180 k-points, bands at 145 k-points) on 16 vCPUs (AMD EPYC), summing to 95 s.", "r²SCAN+SOC single point with band energies (24 atoms, 24 k-points, bands at 15 k-points): 92 s on 16 vCPUs (AMD EPYC).", "Together these used 99 vCPU-minutes."]}}